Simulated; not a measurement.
{"formula": "Hf2PdCu3", "space_group": "P4mm", "property": "magnetic moments under pressure", "method": {"name": "r²SCAN, from cells of slightly less and more volume with the shape and atoms relaxed, at 0 K", "program": "dft", "known_error": "In our tests of r²SCAN on three strongly magnetic metals, the net moment's fall with pressure was within 12% of the measured one in two of them, but three times too small in YFe₂, and in 29 crystals whose d ln m/d ln V was 1 or more, another meta-GGA found no magnetic order in half, and typically differed by a factor of two in the rest."}, "notes": ["The values leave out spin–orbit coupling."], "caution": "The crystal's structure or ground state is in some doubt; see the notes after the results.", "values": {"log_moment_slope_with_log_volume": null, "hydrostatic_bulk_modulus_GPa": 154}, "structure": {"cell": {"a": 3.338, "c": 8.297}, "sites": [["Hf", "1a", 0, 0, 0], ["Hf", "1b", 0.5, 0.5, 0.4961], ["Pd", "1a", 0, 0, 0.667], ["Cu", "1a", 0, 0, 0.3217], ["Cu", "1b", 0.5, 0.5, 0.1719], ["Cu", "1b", 0.5, 0.5, 0.8353]], "relaxed_in": "r²SCAN", "starting_structure": "a calculated one from the Open Quantum Materials Database"}, "ground_state": {"method": "r²SCAN", "program": "dft", "energy_above_hull_meV_per_atom": 26, "magnetic_order": "ferromagnetic", "kind_of_order_is_decided_in_this_method": false}, "notes_on_the_results": {"notes": ["With 2% less and more volume (steps of 0.02 in ln V), and the shape and atoms relaxed, in the same magnetic order, the pressure changes by +3.22 and −2.94 GPa, which is a bulk modulus of 154 GPa. Each 1% of volume changes a by 0.38% and c by 0.25%.", "The moments are too weak for a slope, at 0.044 μB per atom. From the squeezed cell to the stretched one, the integral of the spin density's size is 0.045, 0.044 and 0.043 μB per atom.", "The remaining notes are on the crystal's structure and ground state.", "The magnetic order is undecided, since a rougher run with opposed spins, which are slight within the atomic spheres, ended near or below parallel spins and wasn't followed up. DFT often gives a metal weak moments that the real one lacks, so this one's may not be real."]}, "run_times": {"this_property": ["r²SCAN relaxation in a fixed cell, 5 runs (6 atoms, 968 k-points, spin-polarised): from 22 s (2 steps) to 32 s (4 steps) on 16 vCPUs (AMD EPYC), summing to 2.3 min."]}}